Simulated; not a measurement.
{"formula": "RbYAuTe3", "space_group": "Cmcm", "property": "electric field gradients and quadrupole couplings", "method": {"name": "r²SCAN+rVV10", "program": "dft", "known_error": "These runs use's own PAW data, which differ from the ground state's."}, "notes": ["The gradients are for atoms at rest. Vzz is the tensor's principal value of largest size. A coupling is the size of eQVzz/h, for the isotope's tabulated quadrupole moment Q (Stone, IAEA, INDC(NDS)-0833, 2021). A site's number counts its element's sites in the structure's order.", "Spin–orbit coupling is left out, which can move the gradients at and beside Au and Te. In our tests it moved some heavy elements' by next to nothing, and Bi's in Bi₂Se₃ by over half."], "caution": "Some of these results are doubtful; see the notes after them.", "values": {"sites": {"Rb": {"Vzz_1e21_V_per_m2": 1.25, "asymmetry": 0.57, "isotope": "87Rb", "quadrupole_coupling_size_MHz": 4.04, "highest_NQR_line_MHz": 2.12}, "Y": {"Vzz_1e21_V_per_m2": -3.49, "asymmetry": 0.81}, "Au": {"Vzz_1e21_V_per_m2": -8.44, "asymmetry": 0.79, "Vzz_axis": "along c", "isotope": "197Au", "quadrupole_coupling_size_MHz": 112, "highest_NQR_line_MHz": 61.4}, "Te1": {"Vzz_1e21_V_per_m2": 32.5, "asymmetry": 0.05}, "Te2": {"Vzz_1e21_V_per_m2": 27.0, "asymmetry": 0.56}}}, "structure": {"cell": {"a": 4.22, "b": 16.65, "c": 11.272}, "sites": [["Rb", "4c", 0, 0.2454, 0.25], ["Y", "4a", 0, 0, 0], ["Au", "4c", 0, 0.5346, 0.25], ["Te", "4c", 0, 0.9263, 0.25], ["Te", "8f", 0, 0.3705, 0.5514]], "relaxed_in": "r²SCAN+rVV10", "starting_structure": "a calculated one from the Open Quantum Materials Database"}, "ground_state": {"method": "r²SCAN+rVV10", "program": "dft", "energy_above_hull_meV_per_atom": 65, "magnetic_order": "none"}, "notes_on_the_results": {"notes": ["By Löwdin's projections in the DFT code, Au's d orbitals hold 9.69 electrons, and dxy + dx²−y² − (dxz + dyz)/2 − dz² is −0.01, with z along the axis of Vzz. These counts move charge from anions to cations, so they compare only between sites with like neighbours, and to about 0.03 electron. A positive imbalance makes Vzz more positive, but uneven p orbitals, which aren't counted, often outweigh it.", "The gradient at Au is less sure than the known error says. Those of linear gold(I) were 11 to 38% too small, and those of square-planar gold(III) up to 1.9 mm/s off, most of all where the measured one is near zero.", "At Rb, Y, Te1 and Te2, a coarser mesh of k-points may change the gradient by up to a quarter, or by 0.04 × 10²¹ V/m² where it is small.", "Where the asymmetry is near 1, Vzz's sign and axis say little."]}, "run_times": {"this_property": ["r²SCAN+rVV10 single point with electric field gradients (12 atoms, 450 k-points): 2.2 min on 4 vCPUs (Intel Xeon).", "r²SCAN+rVV10 single point with electric field gradients on a coarser k-mesh as a check (12 atoms, 270 k-points): 1.7 min on 4 vCPUs (Intel Xeon).", "r²SCAN+rVV10 single point (12 atoms, 270 k-points): 53 s on 16 vCPUs (Intel Xeon).", "Together these used 30 vCPU-minutes."]}}